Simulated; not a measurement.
{"material": "amorphous Si₉₁Ba₉ oxide", "nominal_atomic_percent": {"Ba": 3.09, "O": 65.64, "Si": 31.27}, "how_its_cells_were_made": "The learned potential PET-MAD-S 1.6 cooled 6 melts of about 99 atoms (starting temperature 4200 to 4500 K) at 93 to 99 K/ps, with its pressure corrected to DFT's, to 45% of their starting temperature, and then to 300 K in a few ps. VASP, in r²SCAN+rVV10 without spin, then relaxed each glass's atoms and volume at 0 K. Springs kept the hot anions from pairing. So fast a quench leaves more disorder than a real glass has, and the composition may really crystallise or unmix.", "cell": "Number 1 of 6. One cell's values scatter about the glass's.", "atoms_in_the_cell": {"Ba": 3, "O": 65, "Si": 31}, "structure": {"method": "A learned potential's quench, last relaxed in r²SCAN+rVV10 by our DFT code.", "cubic_cell_side_angstrom": 11.249, "positions_angstrom": {"Ba": [[6.92, 4.68, 9.98], [3.98, 9.54, 3.66], [2.15, 10.25, 10.57]], "O": [[8.74, 2.85, 2.96], [9.14, 5.45, 9.9], [0.81, 2.25, 8.57], [3.44, 5.29, 3.57], [10.35, 1.19, 10.1], [9.0, 1.03, 1.1], [7.58, 2.22, 10.26], [4.19, 2.22, 3.0], [8.39, 8.2, 5.57], [4.64, 2.9, 0.46], [7.33, 9.92, 0.07], [0.03, 7.07, 9.32], [9.2, 8.02, 10.64], [4.99, 0.32, 0.0], [1.69, 1.41, 3.56], [0.6, 8.39, 1.55], [10.28, 6.46, 5.36], [10.57, 4.16, 4.17], [4.69, 6.64, 0.13], [10.08, 1.71, 4.92], [2.21, 6.19, 8.06], [11.22, 10.6, 2.86], [2.2, 6.29, 1.16], [3.16, 5.05, 10.14], [2.94, 1.69, 10.08], [6.73, 8.88, 7.6], [3.76, 5.5, 6.14], [8.99, 7.31, 7.66], [6.58, 2.02, 1.86], [2.94, 3.6, 8.06], [0.32, 6.28, 3.03], [5.76, 3.81, 6.24], [8.49, 11.02, 5.76], [4.71, 10.53, 7.18], [7.91, 0.31, 3.29], [1.66, 8.85, 8.21], [2.85, 3.2, 5.08], [2.27, 10.11, 6.23], [11.11, 8.57, 6.58], [8.29, 3.59, 5.46], [2.42, 10.81, 1.84], [6.63, 1.52, 5.26], [0.47, 10.87, 8.43], [9.82, 1.22, 7.5], [7.37, 2.48, 7.66], [6.64, 6.4, 6.9], [5.03, 9.13, 0.96], [2.48, 7.6, 10.22], [7.11, 7.47, 0.89], [4.91, 5.37, 8.17], [0.44, 1.33, 1.21], [10.73, 10.39, 0.32], [3.71, 0.69, 5.1], [6.08, 10.21, 4.63], [2.88, 1.05, 7.59], [6.89, 0.06, 8.59], [10.85, 6.23, 0.48], [9.19, 8.96, 1.83], [1.37, 5.38, 5.23], [5.76, 5.81, 4.75], [5.23, 9.61, 9.62], [5.28, 2.03, 9.19], [5.58, 4.45, 2.36], [11.21, 10.9, 5.99], [5.1, 7.1, 2.63]], "Si": [[3.1, 6.35, 11.08], [10.95, 1.06, 8.62], [9.41, 3.09, 4.41], [8.25, 8.62, 0.53], [1.52, 7.4, 8.85], [9.82, 7.69, 6.27], [3.34, 5.1, 8.48], [7.22, 0.05, 4.75], [10.06, 6.62, 10.32], [5.74, 10.13, 11.08], [3.1, 1.91, 4.17], [9.89, 0.54, 6.01], [10.71, 9.54, 1.73], [2.41, 2.2, 8.58], [7.01, 2.83, 6.13], [8.06, 1.55, 2.29], [6.92, 1.66, 8.97], [5.41, 5.4, 6.41], [4.52, 1.75, 10.58], [2.84, 4.82, 5.01], [1.18, 0.41, 2.39], [5.02, 5.62, 3.37], [5.91, 10.11, 8.18], [5.25, 2.89, 1.98], [11.24, 5.58, 4.44], [10.39, 0.77, 0.38], [0.66, 6.75, 1.54], [5.52, 7.57, 1.15], [7.56, 7.7, 6.91], [0.79, 9.87, 7.05], [3.4, 11.23, 6.54]]}}, "density": {"method": "The volume that VASP's r²SCAN+rVV10 gave after the learned potential's quench.", "known_error": "It was 4% from the measured density (root mean square) in 45 oxide glasses and dense films.", "g_per_cm3": 2.71}, "thermal_conductivity": {"method": "Calculated by the harmonic theory of Allen and Feldman, in r²SCAN+rVV10 without spin, by our plane-wave PAW DFT code. That relaxed the cell's atoms again at its volume, to 0.003 eV/Å, and found its force constants by perturbation theory, at 500 eV and Γ. They were interpolated to 4×4×4 wavevectors, with the long-ranged forces of the Born charges. A mode's diffusivity sums its couplings to the others by the heat flux, and we gave that sum's delta function a Gaussian's standard deviation of 1.5 meV, which is four spacings of the lower half of the modes. The modes have Bose–Einstein statistics, and the structure is frozen at every temperature. Anharmonicity, the long free paths of sound waves, any electrons' heat and a film's interfaces are left out.", "known_error": "It usually reads low, and it failed its check on films. For about 55 bulk oxide glasses at room temperature, it gave a median 0.8 of the measured value, and 0.65 to 1.1 for eight in ten. About a quarter of those were measured as diffusivities, which we multiplied by our own heat capacities. For 19 oxide and nitride films the median was 0.8 too, but that range was 0.5 to 1.6, and it predicted the changes between one laboratory's films no better than assuming none. In–Zn and In–Ga–Zn oxides read 0.45 to 0.75, and no oxide of Hf or Zr could be checked. Other temperatures are nearly unchecked, and the cold values can be much lower still, as Si₃N₄'s was at 100 K.", "cautions": ["Some of these results are doubtful; see the notes after them."], "at_300_k_w_per_m_k": 0.916, "along_x_y_and_z_at_300_k_w_per_m_k": [1.03, 0.813, 0.902], "by_temperature_w_per_m_k": {"100 K": 0.467, "150 K": 0.639, "200 K": 0.76, "250 K": 0.849, "300 K": 0.916, "400 K": 1.01, "500 K": 1.07, "600 K": 1.1}, "notes_on_the_results": {"cautions": ["In this cell, some interpolated modes away from Γ are imaginary, and are left out."]}}, "dielectric_response": {"method": "Perturbation theory in r²SCAN+rVV10 by our DFT code, on a shifted 2×2×2 mesh, with the ions' part from the harmonic modes at Γ. One soft mode can dominate that part in a cell.", "known_error": "These weren't themselves checked against measurements. In 356 oxide cells both constants were a median 2% above those of a method in VASP, whose static constant erred by about 25% against measured oxides. That one was 1.6 to 1.8 times too high for five of nine films with much La or Zr, and only 0.4 to 0.6 of the four highest measured constants, those of Nb₂O₅, SrTa₂O₆, LaLuO₃ and a bismuth borate.", "electronic_dielectric_constant": 2.33, "static_dielectric_constant": 5.23, "mean_born_charges_e": {"Ba": 2.56, "O": -1.66, "Si": 3.24}}, "run_times": ["r²SCAN+rVV10 relaxation, perturbation theory with a field and Allen–Feldman sums in our DFT code (99 atoms): 531 s on 16 vCPUs (AMD EPYC)."]}